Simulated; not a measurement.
{"formula": "MgPdAuSn", "space_group": "F-43m", "property": "Mössbauer parameters", "of": {"nucleus": "119Sn"}, "method": {"name": "r²SCAN", "program": "dft", "known_error": "In our tests its isomer shifts missed 27 measured ones by 0.12 mm/s on average, and its splittings were typically a quarter off, and too large for tin(II)."}, "notes": ["The parameters are for atoms at rest. Velocities are for the γ ray of 23.87 keV.", "The isomer shift is against CaSnO₃ or SnO₂, from the density at the nucleus by a straight line that is fitted to the measured shifts of 27 sites. How well it ranks similar crystals hasn't been tested.", "The values leave out spin–orbit coupling."], "values": {"sites": {"Sn": {"isomer_shift_mm_per_s": 1.73, "quadrupole_splitting_mm_per_s": 0}}}, "structure": {"cell": {"a": 6.586}, "sites": [["Mg", "4a", 0, 0, 0], ["Pd", "4c", 0.25, 0.25, 0.25], ["Au", "4d", 0.75, 0.75, 0.75], ["Sn", "4b", 0.5, 0.5, 0.5]], "relaxed_in": "r²SCAN", "starting_structure": "a calculated one from the Alexandria database"}, "ground_state": {"method": "r²SCAN", "program": "dft", "energy_above_hull_meV_per_atom": 92, "magnetic_order": "none"}, "notes_on_the_results": {"notes": ["By Löwdin's projections, Sn's valence shell holds 1.56 s and 3.36 p electrons. These counts move charge from anions to cations, so they compare only between sites with like neighbours, and to about 0.03 electron. In a few test crystals an s electron was worth about +3.6 mm/s of shift, and a p electron −0.4."]}, "run_times": {"this_property": ["r²SCAN single point with electric field gradients, 2 runs (4 atoms): 25 s (18×18×18 k-mesh) and 55 s (24×24×24 k-mesh) on 4 vCPUs (Intel Xeon).", "r²SCAN single point (4 atoms, 14×14×14 k-mesh): 30 s on 4 vCPUs (Intel Xeon).", "Together these used 7.3 vCPU-minutes."]}}